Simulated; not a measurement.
{"formula": "SrMnFeP2", "space_group": "I-4m2", "property": "band gap", "method": {"name": "HSE06, without phonons or spin–orbit coupling", "program": "dft", "known_error": "In our tests on 44 magnetic insulators of 3d metals, HSE06 missed the measured gap, mostly an edge of absorption, by 0.7 eV on average, and was usually too wide."}, "notes": ["The least direct gap is taken within one spin.", "HSE06's band edges were sought on its k-mesh, at points where the ground state's bands lie at or near their edges, and where its own levels pointed to a narrower gap. So a place that symmetry doesn't fix is usually taken from those bands, and is only rough.", "HSE06 can open a false gap in a magnetic chalcogenide, pnictide or intermetallic compound of V, Cr, Fe, Co or Ni that is really a metal, or make a real gap far too wide: in one of our tests three times the measured one.", "Coordinates of k are in the reciprocal axes of the conventional cell.", "The remaining notes are on the crystal's structure and ground state.", "r²SCAN puts the magnetic metals Cr, Fe and Co too low in energy beside many of their compounds, so one that has been made can seem unstable, most of all where that element is among its competing phases.", "r²SCAN can give a metal moments that are too large, or that the real one lacks, and can choose the wrong order."], "values": {"band_gap_eV": 0.13, "gap_type": "indirect", "valence_top_at": "near k = (0.2, 0.2, 1)", "conduction_bottom_at": "zone-boundary point k = (0, 0, 1)", "least_direct_gap_eV": 0.6, "least_direct_gap_at": "zone-boundary point k = (0, 0, 1)"}, "structure": {"cell": {"a": 3.915, "c": 12.118}, "sites": [["Sr", "2a", 0, 0, 0], ["Mn", "2c", 0, 0.5, 0.25], ["Fe", "2d", 0, 0.5, 0.75], ["P", "4e", 0, 0, 0.3562]], "relaxed_in": "r²SCAN", "starting_structure": "a calculated one from the Open Quantum Materials Database"}, "ground_state": {"method": "r²SCAN", "program": "dft", "energy_above_hull_meV_per_atom": 53, "band_gap_eV": 0.0, "magnetic_order": "ferrimagnetic"}, "notes_on_the_results": {"notes": ["Both edges belong to the majority spin.", "HSE06's result is from a start with a U on the d or f orbitals (but none in the result), which ends 13 meV per atom below the usual start, with no atom moved."]}, "run_times": {"this_property": ["HSE06 single point with band energies, 3 runs (5 atoms, 147 k-points, spin-polarised): from 27 s to 32 s (both of those: bands at 9 k-points) on 16 vCPUs (AMD EPYC), summing to 86 s.", "HSE06 single point (5 atoms, 147 k-points, spin-polarised): 20 s on 16 vCPUs (AMD EPYC).", "Together these used 28 vCPU-minutes."]}}